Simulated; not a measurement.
{"property": "capture of carriers at a defect's level", "host": "β-Si₃N₄", "formula": "Si3N4", "space_group": "P6_3/m", "defect": "Hf on a site of Si next to Mg on a site of Si", "symbol": "Hf_Si–Mg_Si", "level": "(0/-1)", "series": ["Capture at the levels of Hf_Si–Mg_Si in β-Si₃N₄", "Capture at the (0/-1) level of Hf_Si in β-Si₃N₄, alone and with a neighbouring defect", "Capture at the (0/-1) level of Mg_Si in β-Si₃N₄, alone and with a neighbouring defect"], "method": "Every value is calculated by DFT, and not measured, in our plane-wave PAW DFT code. Each is under its method's name: the screened hybrid HSE06; DD-r²SCAN, which is r²SCAN with a share of 1/ε∞ = 0.248 of unscreened exact exchange; the middle-range hybrid HISS; or plain r²SCAN, whose gap is too narrow. The cell has 168 sites, on r²SCAN's lattice, with one mean-value k-point and smooth cutoffs centred on 480 eV (HSE06 and HISS) and 510 eV (DD-r²SCAN and r²SCAN). Each charge's start came from a search of many sites, shapes and spins in r²SCAN and HSE06, on an earlier build. HSE06 relaxed those starts. To find two states that a downhill path joins, one charge's structure is then given the other charge and relaxed. Each method relaxed both states at those spins, and followed each along the line through the minima, with closed shells kept unpolarised. Lower electronic states were searched for at both minima's structures, and not at the other points. The points take a looser SCF tolerance than the default, which moved a test's energy by under 0.2 meV. Where the carrier leaves its orbital on the defect, the difference of the two curves is extended as a straight line. Levels have Kumagai and Oba's correction (Phys. Rev. B 89, 195205), and count from that method's own band edges. The ions beyond the cell are added, as a second vibration that a point charge displaces, to the relaxation energies, Huang–Rhys factors, light, barriers and cross-sections. Cross-sections follow Alkauskas, Yan and Van de Walle (Phys. Rev. B 90, 075202), on each method's anharmonic curves. All take HSE06's electron–phonon coupling with the bands within 26 meV of the edge, uncorrected for the cell's charge, and a point charge's Sommerfeld factor at HSE06's harmonic mean mass. That analysis is by our own code. There is no spin–orbit coupling, dispersion term, vibrational entropy or narrowing of the gap by vibrations.", "lab_check": {"result": "This kind missed most of the marks that were set before it was compared with measurements. Only its levels passed. The figures are HSE06's, mostly for Si, Ge and GaN, and no gate oxide or silicon nitride was checked.", "levels": "Passed in HSE06 and DD-r²SCAN, and missed in the other two. 55 of 57 were found, and missed by 0.13 eV on average (10% of the gap), and by up to 0.67. DD-r²SCAN's missed by 0.13, HISS's by 0.18 and r²SCAN's by 0.28. Differences within a host missed by 0.14 eV, which is 90% of their mean size, though those over 0.2 eV had the right sign in 93% of pairs. The only three in oxides (Ga₂O₃ and ZnO) were all about 0.4 eV too shallow (34 to 71% of their depth). HSE06's gaps of GaN and AlN are 8% too narrow, and the other hybrids' 5 to 16% too wide. Oxides' gaps may be further off.", "relaxation_energies": "Missed. 20 were too large by 0.17 eV on average (53% of the measured mean), as an offset and not a factor, and the other hybrids' were larger still. In GaN about 0.07 eV of that comes from how the measured ones are defined. Changes within a host were good to 28%, and those over 0.1 eV had the right sign in 96% of pairs. Ten phonon energies were 37% too low, largely as they leave out the ions beyond the cell.", "light": "Missed. All 16 energies were too low, by 0.45 eV on average (17%; DD-r²SCAN's missed by 12% and HISS's by 11%) and by up to 1.3 in ZnO, though changes over 0.2 eV within a host all had the right sign. Ten widths in GaN were within 11% on average, but their order was unreliable.", "cross_sections": "Missed badly. 30 of 44 got a value. The 16 that release under three times their relaxation energy were off by a median factor of 10, and by up to 10⁵. The other 14 were off by a median factor of about 6,000, and by up to 10¹⁰ or more, nearly all too low, as were all 7 at attractive centres.", "barriers": "Missed. The cross-sections' own had a value for only 11, which missed by 0.02 eV on average, or as much as their size. Of the 16 classical barriers on the curves, 8 were under 0.1 eV, and the rest were 0.12 to 2.3 eV. So a high barrier or a small cross-section here doesn't show that the real capture is slow."}, "known_error": "A random sample, of 69 levels of 25 defects, was repeated in HSE06 in a cell about twice as large, at one k-point. In gaps over 2 eV the levels moved by 0.3% of the gap on average, the relaxation energies by 1.5% of their mean and the barriers by 5% of theirs. In narrower gaps those were 1.3%, 7% and 27%, the last mostly in a few cases. Cross-sections typically moved under twofold, but at worst by over 10⁵ (in Ge). By the later, fuller set of those repeats, about one in nine distances between the minima, and one in seven Huang–Rhys factors, moved by 10% or more. Searching 26 crossings in all coordinates changed their barriers by about 20% of their mean, and lowered 5 by over 0.1 eV. In a small cell, VASP's HSE06 repeated 172 sums of the two relaxation energies to 0.3% of their mean in the wider gaps, and to 0.5% in the narrower. In one more it ended in another electronic state, and was 55% higher. A barrier that rests on an extended curve is rough. Searching 61 defects again, with three times the random moves, found a lower state at 7 of their 183 stable charges (4%).", "definitions": "Q is the mass-weighted distance along the straight line from the higher charge's minimum (x = 0) to the lower's (x = 1). A charge's relaxation energy is its energy at the other's structure above its own minimum. Its phonon energy is from the cell's curvature along Q about that minimum, and its Huang–Rhys factor counts the phonons in its relaxation. A barrier on the curves is the least classical energy at which the two states meet, with the carrier at its band's edge. Tunnelling or a crossing off the line can make a real activation energy far lower, and a repulsive centre's field adds to it. Marcus's is (released − λ)²/4λ, for the mean relaxation energy λ, where the two are within twofold. A capture is inverted if it releases more than the final charge's relaxation energy. Light's energies are vertical ones, between the level and that band's edge. They're given where they lie in the gap and both charges keep the carrier on the defect, and don't show that it glows. A width is at half height, for a Gaussian. It takes one vibration along the line for all those in the cell, and so is narrower than they would give wherever soft and stiff ones both take part. A cross-section is for direct capture by many phonons alone, into one final structure, and is the coefficient over √(3kT/m), with the density-of-states mass. It leaves out capture through excited or hydrogen-like states, other vibrations, Auger capture and light, so a real one can be far larger. The carrier is taken to be in its band, though many oxides trap holes by themselves. A host's atom between the sites, with an empty site beside it, has sometimes just swung aside by about 1 Å, with its bonds whole. A small v is a vacancy.", "notes_with_values_in_HSE06_unless_they_name_another_method": ["Some of these results are doubtful; see the notes after them."], "band_gap_eV": {"HSE06": 5.77, "DD-r²SCAN": 6.95, "HISS": 6.62, "r²SCAN": 4.99}, "level_above_valence_band_eV": {"HSE06": 0.9, "DD-r²SCAN": 1.11, "HISS": 1.2, "r²SCAN": 0.02}, "distance_between_the_minima_u½Å": {"HSE06": 4.45, "DD-r²SCAN": 4.4, "HISS": 4.48, "r²SCAN": 4.34}, "longest_move_of_an_atom_Å": {"HSE06": 0.88, "DD-r²SCAN": 0.87, "HISS": 0.88, "r²SCAN": 0.85}, "part_of_each_relaxation_energy_from_ions_beyond_the_cell_eV": 0.21, "states": [{"charge": 0, "net_spin_μB": 0, "structure_in_HSE06": "One Hf lies on a 4-fold site of Si, with 5 N at 1.96 to 2.61 Å. One Mg lies on a 4-fold site of Si, with 4 N at 1.89 to 2.13 Å. Those two atoms are 3.04 Å apart. Of the host's other atoms, these have drawn together: N–N from 2.91 to 1.55 Å.", "relaxation_is_a_rough_one_from_an_extended_curve_in": "DD-r²SCAN", "relaxation_energy_eV": {"HSE06": 1.44, "DD-r²SCAN": 1.59, "HISS": 1.98, "r²SCAN": 0.44}, "phonon_energy_meV": {"HSE06": 86, "DD-r²SCAN": 83, "HISS": 91, "r²SCAN": 75}, "Huang_Rhys_factor": {"HSE06": 16.0, "DD-r²SCAN": 18.0, "HISS": 21.0, "r²SCAN": 4.7}}, {"charge": -1, "net_spin_μB": 1, "structure_in_HSE06": "One Hf lies on a 4-fold site of Si, with 5 N at 1.98 to 2.64 Å. One Mg lies on a 4-fold site of Si, with 4 N at 1.90 to 2.01 Å. Those two atoms are 3.09 Å apart.", "relaxation_energy_eV": {"HSE06": 3.47, "DD-r²SCAN": 3.8, "HISS": 3.9, "r²SCAN": 3.48}, "phonon_energy_meV": {"HSE06": 32, "DD-r²SCAN": 35, "HISS": 36, "r²SCAN": 32}, "Huang_Rhys_factor": {"HSE06": 100.0, "DD-r²SCAN": 100.0, "HISS": 100.0, "r²SCAN": 100.0}}], "electron_capture": {"reaction": "Hf_Si–Mg_Si(0) + e⁻ → Hf_Si–Mg_Si(-1)", "centre": "neutral", "energy_released_eV": {"HSE06": 4.87, "DD-r²SCAN": 5.84, "HISS": 5.42, "r²SCAN": 4.97}, "barrier_on_the_curves_eV": {"HSE06": "not found, as the level stops moving", "DD-r²SCAN": "not found, as the level stops moving", "HISS": "not found, as the level stops moving", "r²SCAN": "not found, as the level stops moving"}, "Marcus's_barrier_eV": {"HISS": 0.52}, "emitted_light_eV": {"HSE06": 1.4, "DD-r²SCAN": 2.04, "HISS": 1.52, "r²SCAN": 1.49}, "its_width_at_0_K_eV": {"HSE06": 0.61, "DD-r²SCAN": 0.68, "HISS": 0.59, "r²SCAN": 0.73}, "no_cross_section": "The curves give none."}, "hole_capture": {"reaction": "Hf_Si–Mg_Si(-1) + h⁺ → Hf_Si–Mg_Si(0)", "centre": "attractive", "energy_released_eV": {"HSE06": 0.9, "DD-r²SCAN": 1.11, "HISS": 1.2, "r²SCAN": 0.02}, "barrier_rests_on_an_extended_curve_in": "r²SCAN", "Marcus's_barrier_eV": {"HISS": 0.26}, "absorbed_light_that_frees_the_carrier_eV": {"HSE06": 4.37, "DD-r²SCAN": 4.91, "HISS": 5.1, "r²SCAN": 3.5}, "doubts_on_the_cross_section": "An attractive centre often captures much faster through its hydrogen-like states.", "direct_multiphonon_cross_section_at_300_K_cm²": {"HSE06": 7e-18, "DD-r²SCAN": 1.1e-15, "HISS": 3.5e-19, "r²SCAN": 2.1e-21}, "its_range_among_the_hybrids_in_decades": 3.5, "in_HSE06": {"coupling_eV_per_u½Å": 0.032, "coupling_taken_at": "Hf_Si–Mg_Si(0)", "Sommerfeld_factor_at_300_K": 21.0, "coefficient_at_300_K_cm³_per_s": 8.1e-11, "cross_section_cm²": {"150 K": 7.2e-22, "450 K": 1.8e-16}, "its_activation_energy_near_300_K_eV": 0.25}}, "agreement_between_methods": {"the_level_lies": {"in the gap's lower half": "HSE06, DD-r²SCAN, HISS and r²SCAN"}, "the_electron's_capture_is": {"inverted": "HSE06, DD-r²SCAN, HISS and r²SCAN"}, "the_hole's_capture_is": {"not inverted": "HSE06, DD-r²SCAN, HISS and r²SCAN"}, "range_of_λ_among_the_hybrids_as_percent_of_its_mean": 18}, "atoms_in_HSE06": {"orbital_that_takes_the_carrier": "By Löwdin's projections at x = 0.5 and one k-point, which can make like atoms differ, it has 43% on N7 (mostly p) and 30% on N8 (mostly p), and 6% on the half of the atoms that is furthest from the defect.", "bonds_and_near_distances_that_change_most_Å_from_0_to_-1": ["N7–N8 1.553 → 2.856", "N8–Hf1 2.992 → 3.293", "Si1–N8 1.965 → 1.774", "Si2–N8 1.932 → 1.752", "N7–Mg1 2.130 → 2.007", "Si3–N7 1.802 → 1.687"], "columns": "atom | place at x = 0, in Å from the defect's middle | move to x = 1, in Å | moments at x = 0 and 1, in μB | Bader charges likewise", "nearest_atoms": ["Hf1 | -1.49 0.28 0.04 | -0.01 0.02 -0.03 | 0.00 0.03 | 2.47 2.46", "Mg1 | 1.49 -0.28 -0.04 | 0.06 0.06 0.04 | 0.00 0.01 | 1.69 1.69", "N1 | 2.33 -0.71 -1.67 | -0.10 -0.06 -0.01 | 0.00 0.01 | -2.38 -2.38", "N2 | 2.20 -0.79 1.65 | 0.03 0.01 0.04 | 0.00 0.01 | -2.39 -2.38", "N3 | -1.80 1.26 -1.63 | 0.05 0.00 -0.08 | 0.00 0.01 | -2.17 -2.21", "N4 | 0.78 1.56 0.02 | 0.02 0.03 -0.01 | 0.00 0.00 | -2.35 -2.36", "N5 | -1.75 1.28 1.74 | 0.00 -0.02 -0.01 | 0.00 0.01 | -2.22 -2.21", "N6 | -3.17 -0.90 0.02 | -0.01 0.01 -0.01 | 0.00 0.00 | -2.23 -2.24", "N7 | -0.27 -1.14 -0.87 | 0.06 -0.06 0.87 | 0.00 0.63 | -1.45 -1.59", "Si1 | 1.40 -0.20 -2.89 | -0.10 -0.03 -0.04 | 0.00 0.01 | 3.15 3.19", "Si2 | -1.79 0.18 -2.90 | 0.07 -0.01 -0.09 | 0.00 0.00 | 3.16 3.19", "N8 | -0.33 -0.99 -2.41 | 0.00 0.10 -0.42 | 0.00 0.07 | -1.64 -2.34", "N9 | -0.34 -0.86 2.76 | 0.00 -0.04 0.09 | 0.00 0.07 | -2.38 -2.34", "Si3 | -0.50 -2.78 -0.16 | 0.01 -0.08 0.17 | 0.00 0.05 | 3.17 3.20", "N10 | -1.32 -3.06 1.35 | -0.01 -0.14 0.12 | 0.00 0.02 | -2.38 -2.39"]}, "curves_in_HSE06": {"columns": "x | Q in u½Å | the cell's energy in eV above its own minimum, of Hf_Si–Mg_Si(0) | of Hf_Si–Mg_Si(-1). Brackets mark a point that the curve leaves out, as one charge's electrons are changing their state there or before it, and a dash one that wasn't obtained.", "points": ["-0.29 | -1.31 | 2.678 | (6.198)", "-0.24 | -1.05 | 1.458 | (5.072)", "-0.17 | -0.76 | 0.629 | 4.296", "-0.13 | -0.56 | 0.306 | 3.963", "0.00 | 0.00 | 0.000 | 3.268", "0.12 | 0.56 | 0.161 | 2.437", "0.25 | 1.11 | 0.482 | 1.611", "0.38 | 1.67 | 0.813 | 0.994", "0.50 | 2.23 | 1.066 | 0.581", "0.62 | 2.78 | 1.201 | 0.312", "0.75 | 3.34 | 1.239 | 0.139", "0.88 | 3.90 | (1.235) | 0.036", "1.00 | 4.45 | (1.238) | 0.000", "1.25 | 5.56 | (1.394) | 0.171", "1.46 | 6.49 | (1.762) | 0.628", "1.66 | 7.41 | (2.361) | 1.419", "1.88 | 8.35 | (3.179) | 2.613"]}, "host_crystal": {"primitive_cell_Å": ["0.0000 0.0000 -2.9061", "3.8027 -6.5865 0.0000", "-7.6055 0.0000 0.0000"], "supercell_matrix": [[0, 2, 1], [0, 1, -1], [-4, -1, 0]], "nearest_image_Å": 13.2, "means_over_directions_in_r²SCAN": {"optical_permittivity": 4.02, "static_permittivity": 7.75, "mean_longitudinal_optical_phonon_meV": 130}, "masses_of_one_band_and_valley_in_HSE06": {"electron": {"density_of_states": 0.71, "harmonic_mean": 0.47}, "hole": {"density_of_states": 1.0, "harmonic_mean": 0.96}}}, "notes_on_the_results": {"notes_with_values_in_HSE06_unless_they_name_another_method": ["At the other charge's structure Hf_Si–Mg_Si(0) has a lower electronic state than the one whose values are given: by 0.57 eV in HSE06 (net spin 2 μB), 0.81 eV in HISS (net spin 2 μB) and 0.36 eV in r²SCAN (net spin 2 μB).", "When the search's Hf_Si–Mg_Si(0), which is 0.08 eV above the lowest, was given an electron, it relaxed to a state 0.39 eV above the lowest Hf_Si–Mg_Si(-1).", "In HSE06, DD-r²SCAN, HISS and r²SCAN the level stops moving along the line before it reaches the conduction band. An excited state, which an extended curve may follow, or other motions could still take it there, so this doesn't show that electrons are captured slowly.", "In HSE06, DD-r²SCAN, HISS and r²SCAN the carrier moves to other atoms on the way to the conduction band, and the curves follow it. Its first orbital might still reach the band.", "In HSE06 the relaxation energy of Hf_Si–Mg_Si(0) is from a calculated point that the curves leave out, where the carrier has partly spread. The extended curve passes above it, at 1.59 eV, since the spreading lowers that point and the extension can overshoot.", "In HSE06, DD-r²SCAN and HISS an atom moves by over 0.6 Å, so one straight vibration describes the change only roughly.", "In r²SCAN the relaxation energy of Hf_Si–Mg_Si(0) is from a calculated point that the curves leave out, where the carrier has partly spread. The extended curve passes above it, at 1.33 eV, since the spreading lowers that point and the extension can overshoot, so the hole's barrier is rough.", "In r²SCAN a curve has a hump between the minima, so the straight line is a poor path, and its barriers, phonon energies and cross-sections may be far off."]}, "run_times": ["HSE06 relaxation and search for lower electronic states in our DFT code, 4 runs (168 atoms): 21 to 27 s each on one H100.", "HSE06 in our DFT code: both charges' relaxations, the points of both curves, and the searches for lower electronic states (168 atoms): 183 s on one H100.", "HSE06 relaxation of the perfect supercell, and band edges in the primitive cell, in our DFT code (168 atoms): 27 s on one H200.", "HSE06 electron–phonon couplings with the band edges in our DFT code (168 atoms): 44 s on one H100.", "DD-r²SCAN in our DFT code: both charges' relaxations, the points of both curves, and the searches for lower electronic states (168 atoms): 232 s on one H100.", "DD-r²SCAN relaxation of the perfect supercell, and band edges in the primitive cell, in our DFT code (168 atoms): 17 s on one H200.", "HISS in our DFT code: both charges' relaxations, the points of both curves, and the searches for lower electronic states (168 atoms): 252 s on one H100.", "HISS relaxation of the perfect supercell, and band edges in the primitive cell, in our DFT code (168 atoms): 37 s on one H200.", "r²SCAN in our DFT code: both charges' relaxations, the points of both curves, and the searches for lower electronic states (168 atoms): 764 s on 32 vCPUs (AMD EPYC 9755).", "r²SCAN relaxation of the perfect supercell, and band edges in the primitive cell, in our DFT code (168 atoms): 12 s on 32 vCPUs (AMD EPYC)."]}